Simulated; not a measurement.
{"formula": "YSc2GaO", "space_group": "P4/mmm", "property": "optical response and colour of a metal", "method": {"name": "r²SCAN", "program": "dft", "known_error": "In our tests on 21 metals, its reflectance near 633 nm missed the measured one by 4 percentage points in the median, but by 19 to 28 in copper, TiN and AuAl₂, and in an earlier test by 38 in VN."}, "notes": ["The spectrum is that of independent particles, without local fields or spin–orbit coupling. The free electrons' damping isn't calculated, but taken as 0.1 eV. The transitions between bands are smeared by 0.1 eV, and their lifetimes, which would smooth peaks and dips, are left out.", "A reflectance is a flat surface's at normal incidence, and the colour is that of its mirror reflection in daylight. They and ε are means over polarisations. The film is free-standing and has that mean ε, and the sunlight is AM1.5G. The sphere is far smaller than the wavelength, and a value for a range is a mean over photon energy.", "The lowest plasmon is taken as the first energy at which ε₁ rises through zero with an ε₂ under 2, or under 5 if that zero is sharp. The strongest peak of energy loss can lie far higher. Over 8 eV ε₁ often grazes zero, so the plasmon can be many eV wide, and another zero could have counted. Its energy hasn't been tested against measurement."], "structure": {"cell": {"a": 4.377, "c": 4.65}, "sites": [["Y", "1a", 0, 0, 0], ["Sc", "2e", 0, 0.5, 0.5], ["Ga", "1c", 0.5, 0.5, 0], ["O", "1b", 0, 0, 0.5]], "relaxed_in": "r²SCAN", "starting_structure": "a calculated one from the Alexandria database"}, "values": {"unscreened_plasma_energy_of_free_electrons_eV": 3.81, "least_unscreened_plasma_energy_over_polarisations_eV": 3.75, "polarisation_of_plasmon_and_onset": "none, as they are those of the mean ε", "lowest_plasmon_eV": 9.16, "interband_onset_eV": null, "reflectance_percent": {"450 nm": 54, "550 nm": 54, "633 nm": 59, "650 nm": 59}, "permittivity_at_633_nm": {"ε1": -2.0, "ε2": 26}, "interband_ε2": {"0.5 eV": 1.3, "0.75 eV": 13, "1 eV": 16, "1.25 eV": 17, "1.5 eV": 25, "2 eV": 24, "3 eV": 10, "5 eV": 6.5}, "plasmonic_quality_−ε1/ε2_at_633_nm": 0.08, "colour_CIELAB": {"L*": 79, "a*": 3, "b*": 1, "C*": 3}, "sunlight_absorbed_by_an_opaque_piece_percent": 47, "daylight_through_a_10_nm_film_percent": 23, "width_of_hyperbolic_range_eV": 0.0, "absorption_of_a_small_sphere_in_water_um2_per_um3": {"400 to 700 nm": 18, "700 to 1350 nm": 4.5}, "mean_interband_ε2_from_800_to_2500_nm": 15}, "ground_state": {"method": "r²SCAN", "program": "dft", "energy_above_hull_meV_per_atom": 88, "magnetic_order": "none"}, "notes_on_the_results": {"notes": ["The free electrons' plasma energy is 3.81 eV (3.7 across c and 3.9 along c). The mean ε₁ first rises through zero at 0.66 eV, but with an ε₂ of 13 that is too damped to count as a plasmon. The lowest zero that is sharp, or has little loss, is the plasmon at 9.16 eV.", "Up to 8 eV, the mean ε₂ of the transitions between bands has a local peak of 27 at 1.8 eV. It is already over 1 at 0.3 eV, the lowest energy that is looked at, so no onset is given. A clear window, in which it stays under 1 just above the plasmon, is looked for only where the plasmon lies under 5 eV.", "At 633 nm, depending on the polarisation, it reflects 59% across c and 61% along c, a contrast of 3 points by the unrounded values.", "The absorption of a small sphere of it in water has no strong, clear peak between 0.5 and 5 eV, but rises to 61 μm² per μm³ by 5 eV. The sphere's plasmon needs ε₁ near −3.5 and a small ε₂.", "From 4.77 eV to 5.37 eV, ε₁ is negative for one polarisation and positive for another, and that is the widest of several such stretches. But to count as hyperbolic it has to be larger in size than ε₂ in both, and no such range is 0.05 eV wide. Within that stretch it comes nearest at 5.04 eV, where ε is 1.3 + 6.3i across c and −3.8 + 7.2i along c."]}, "run_times": {"this_property": ["r²SCAN single point with independent-particle optics (5 atoms, 640 k-points, 320-point k-mesh for the optics, 70 bands, k·p interpolation between the k-points): 32 s on 4 vCPUs (AMD EPYC)."]}}